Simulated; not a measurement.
{"formula": "AgSnO(AsO4)", "space_group": "C2/c", "property": "point defect", "of": {"defect": "O vacancy", "site": ["O", "8f", 0.1032, 0.2114, 0.6235]}, "method": {"name": "DD-RSH-CAM supercell at one k-point, with the atoms held where r²SCAN left them after a search in PBEsol, and corrected for its size", "program": "VASP 6.6.1, with our DFT code for the band gap and the permittivities, and pydefect 0.10.1 for the correction", "known_error": "Seven anion vacancies' levels were 0.2 eV from measured ones on average."}, "notes": ["Only the nearest neighbours are listed, so longer bonds may be left out.", "The remaining notes are on the crystal's structure and ground state.", "r²SCAN puts Cu's and Ag's filled d levels too high, so such a compound's gap is typically 0.8 to 1.5 eV too narrow, and can close."], "caution": "Some of these results are doubtful; see the notes after them.", "structure": {"cell": {"a": 6.998, "b": 9.05, "c": 7.32, "beta": 114.95}, "sites": [["Ag", "4e", 0, 0.3321, 0.25], ["Sn", "4a", 0, 0, 0], ["As", "4e", 0, 0.6819, 0.25], ["O", "4e", 0, 0.0788, 0.25], ["O", "8f", 0.1032, 0.2114, 0.6235], ["O", "8f", 0.1838, 0.4315, 0.9159]], "relaxed_in": "r²SCAN", "starting_structure": "a calculated one from the Alexandria database"}, "values": {"host_band_gap_eV": 3.97, "stable_charges": [2, 0], "further_charges_may_be_stable": true, "transition_levels": [{"charges": "+2/0", "above_valence_band_eV": 1.73, "below_conduction_band_eV": 2.24}]}, "ground_state": {"method": "r²SCAN", "program": "our DFT code", "energy_above_hull_meV_per_atom": 2, "magnetic_order": "none"}, "notes_on_the_results": {"notes": ["Charges from +2 to 0 were calculated, in a supercell of 80 atoms whose images lie 10.4 Å apart. There, at one mean-value k-point, away from Γ, VASP relaxed about 13 defect structures with PBEsol, and then, with r²SCAN, the best at each charge that the defect held. A relaxation stops, often at its first step in the second functional, once it is predicted to gain under 4 meV more in the first or 8 meV in the second, and that gain is counted. One that runs out of steps may have up to 50 meV left. The size correction (after Kumagai and Oba) uses a static permittivity of 9.2 to 11.6 by axis. Of three sites it is on the one that is lowest at a charge of +2, by 0.15 and 0.67 eV in PBEsol. Its other charges were started only there, and on another site its levels may differ.", "VASP then ran DD-RSH-CAM on two of the defect's structures and on the perfect cell, with the atoms held. Those are the states that were stable in r²SCAN or might become so, and the hybrid hasn't tested any other charge. The valence-band top is the perfect cell's highest level, moved by r²SCAN's step from its k-point to the true top, and the gap of 4.0 eV is DD-RSH-CAM's by our DFT code. These values leave out spin–orbit coupling, which narrows the ground state's gap by 0.05 eV. DD-RSH-CAM's share of exact exchange falls from 100% at short range to 26% at long range, which is the inverse of the crystal's electronic permittivity, and is half way between at 0.3 Å.", "As the Fermi level rises through the gap, the defect's charge seems to go from +2 to 0. (+2/0) lies 1.73 eV above the valence-band top and 2.24 eV below the conduction-band bottom. It takes more than one electron at once, and there the charge +1 lies at most 1.73 eV higher (which is what a free hole adds to the charge of 0), so the size of any negative U isn't known. No negative state was found to be stable in the gap.", "Counting from the valence-band top, the study from r²SCAN's energies, in HSE06's gap of 2.3 eV, has (+2/0) at 0.36 eV. That puts (+2/0) 1.94 eV below HSE06's conduction-band bottom.", "At a charge of +2, one As atom nearby moves 1.2 Å away from the site, and then has 4 O at 1.68 to 1.89 Å. At a charge of 0, its nearest As (at first 1.70 Å away) moves about 0.25 Å inwards.", "At a charge of 0, DD-RSH-CAM leaves a force of 1.5 eV/Å, net of any in the perfect cell, on an atom, so that state might gain up to some tenths of an eV by relaxing.", "Where this defect's charge is +2, an atom has left its site, or a carrier lies some way off, so the defect has no clear centre. The size correction's point charge is then put at whichever of several places, among the defect's parts, makes the correction largest. One point charge describes so extended a defect only roughly, so that energy and its levels are less sure.", "No run was made at a negative charge, since the search stops where PBEsol shows no level of the defect's own for more electrons, so such a state isn't ruled out.", "The study in r²SCAN has these doubts, which the hybrid hasn't tested. A separate search, for the crystal's doping limits, found this defect lower, with a formation energy at the valence-band top of 0.41 eV at a charge of +2, though perhaps on another site. So a stable charge or a level may be missing or wrong here.", "In the study in r²SCAN, the last hole at a charge of +2 is bound hardly more deeply, if at all, than one that traps itself in the perfect crystal, which gains 0.68 eV with its self-interaction avoided. So it may belong or pass to the host, and that charge may not be stable. In our tests on nine oxides of Zn, Cd or main-group metals, DD-RSH-CAM's gap was always wider than the measured one, by 0.7 eV on average. So this gap may be too wide, and levels may lie nearer one edge or both than is given.", "At +2 the search also started with the cation that has lost its O bonded to another anion nearby. The sites were compared without such starts, which only the reported one had. A lower form that none of the starts leads to isn't ruled out."]}, "run_times": {"this_property": ["Our DFT code, r²SCAN DFPT permittivity and Born charges with their ground state (16 atoms, 120 k-points, further k-points of its own for the field's response): 76 s on 16 vCPUs (AMD EPYC).", "Our DFT code, RPA@r²SCAN dielectric matrix at one q-point with its ground state (16 atoms, 3 k-points, 877 empty bands, 150 eV screening cutoff): 27 s on 16 vCPUs (Intel Xeon).", "Our DFT code, DD-RSH-CAM single point (16 atoms, 84 k-points): 3.6 min on 16 vCPUs (Intel Xeon).", "Our DFT code, DD-RSH-CAM's screened stand-in single point with band energies (16 atoms, 84 k-points, bands at 2 k-points): 3.0 min on 16 vCPUs (Intel Xeon).", "Our DFT code, r²SCAN single point (16 atoms, 45 k-points): 6 s on 4 vCPUs (AMD EPYC).", "Our DFT code, HSE06 single point with band energies (16 atoms, 84 k-points, bands at 2 k-points): 1.9 min on 16 vCPUs (AMD EPYC).", "Our DFT code, r²SCAN single point with band energies (16 atoms, 100 k-points, bands at 4 k-points): 13 s on 4 vCPUs (AMD EPYC).", "Our DFT code, r²SCAN DFPT Γ-point phonons, permittivity and Born charges with their ground state (16 atoms, 120 k-points, further k-points of its own for the field's response): 1.8 min on 16 vCPUs (AMD EPYC).", "pydefect, finite-size charge corrections, 13 runs: 2 to 5 s each on 4 vCPUs (AMD EPYC), summing to 42 s.", "Its runs, timed or not, include those on the perfect crystal, and the semilocal search for the defect's structures."]}}